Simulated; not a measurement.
{"formula": "K3MnRe2O9", "space_group": "P-3m1", "property": "magnetic ground state among collinear orders", "method": {"name": "r²SCAN+U (U = 1.7 eV on Mn)", "program": "dft", "known_error": "On oxides and halides with a U in our tests, it told rightly whether a magnet has a net moment or is an antiferromagnet in 158 of 184, missed measured ordered moments by 0.3 μB on average, and gave an order to 10 of 11 that really have none. Its competing phases and elements may have used any of our builds. Put on one zero, their energies agreed within 0.13 meV per atom in nine of ten, but about one magnetic run in fifty ended in another state."}, "notes": ["The moments are spins alone, and a site's is that within a sphere whose radius is about 0.4 of its atom's shortest bond.", "The values with spin–orbit coupling rest on a further run, with no atom moved and the spins started along c. All the others leave it out."], "caution": "Some of these results are doubtful; see the notes after them.", "values": {"magnetic_order": "ferromagnetic", "kind_of_order_is_decided_in_this_method": true, "net_moment_μB_per_formula_unit": 4.0, "magnetisation_T": 0.25, "site_moments_μB": {"Mn": 4.16, "Re": -0.16}, "spin_polarisation_at_fermi_level_percent": -97, "whole_band_gap_of_the_insulating_spin_eV": 1.21, "with_spin_orbit": {"sizes_of_spin_moments_μB": {"Mn": 4.16, "Re": 0.13}, "net_spin_moment_μB_per_formula_unit": 4.11}, "without_it_on_the_same_k_points": {"sizes_of_spin_moments_μB": {"Mn": 4.16, "Re": 0.16}, "net_spin_moment_μB_per_formula_unit": 4.0}, "list_of_orders": [{"order": "parallel spins", "energy_meV_per_magnetic_atom": 0}, {"order": "spins opposed in none of the Mn–Mn pairs at 5.60 Å and all at 6.93 Å", "energy_meV_per_magnetic_atom": 66}, {"order": "spins opposed in 2/3 of the Mn–Mn pairs at 5.60 Å and all at 6.93 Å", "energy_meV_per_magnetic_atom": 67}, {"order": "spins opposed in 2/3 of the Mn–Mn pairs at 5.60 Å and none at 6.93 Å", "energy_meV_per_magnetic_atom": 88}]}, "structure": {"cell": {"a": 5.6, "c": 6.927}, "sites": [["K", "1a", 0, 0, 0], ["K", "2d", "1/3", "2/3", 0.3353], ["Mn", "1b", 0, 0, 0.5], ["Re", "2d", "1/3", "2/3", 0.8297], ["O", "3e", 0.5, 0, 0], ["O", "6i", 0.1762, 0.8238, 0.6869]], "relaxed_in": "r²SCAN+U (U = 1.7 eV on Mn)", "starting_structure": "a calculated one from the Alexandria database"}, "ground_state": {"method": "r²SCAN+U", "program": "dft", "energy_above_hull_meV_per_atom": 36}, "notes_on_the_results": {"notes": ["By their coarse meshes of k-points, the list's energies can be several meV off.", "The polarisation is averaged over about 0.1 eV, and is negative since it favours the minority spin.", "The pairs that O bridges at over 140° are Mn–O–Re at 3.96 Å (176°), all opposed; and Re–O–Re at 4.00 Å (180°), all parallel.", "This is the lowest state found from 12 collinear starts. The list's distances and energies, per Mn, are from rougher runs with fewer k-points, on the structure relaxed from parallel spins. With the full k-points, and relaxed only where that promised a gain, the best other state lies 60 meV per Mn higher.", "The Mn ions lie on a symmetry axis and, by a rough count from the net moment, may have their d level partly filled. Uniform strains that split it led to no clearly lower state, but no run started from a Jahn–Teller distortion that alternates from ion to ion. So r²SCAN+U could have missed a gap that needs such a distortion, or an order of the orbitals or charges.", "The electrons with a U may settle in several states, and this is the lowest that a search found in this cell.", "The ground state's Fermi level lies about 0.8 eV above a gap of about 0.4 eV, with 1 electron between them for every 15 atoms. It is a half-metal, with its gap in the majority spin.", "The crystal comes out as a metal with its U, which suits insulators: a U favours moments, and an order of charges or orbitals that would open a gap can be missed."]}}